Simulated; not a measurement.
{"formula": "RbPa(BO3)2", "space_group": "C2/c", "property": "spin–orbit splittings at the band edges", "method": {"name": "r²SCAN with spin–orbit coupling", "program": "dft", "known_error": "In our tests on 11 semiconductors with no atom heavier than tellurium, r²SCAN's split-off energies were typically 5% under the measured ones (in Carrier and Wei, arXiv:cond-mat/0403409), while its gaps are usually too narrow, and its spin splittings have had only one test against measurement (Sakano et al., arXiv:1205.3005)."}, "notes": ["The bands, and so the gap, were made self-consistent with spin–orbit coupling, with no atom moved.", "The crystal has an inversion, which with time reversal keeps every level twofold, so no band's spins are split.", "Coordinates of k are in the reciprocal axes of the conventional cell.", "The remaining notes are on the crystal's structure and ground state.", "Few compounds of Pa have been made, so a missing competing phase is likelier than usual.", "Where empty 5f levels set the gap, that in r²SCAN can be far narrower than a hybrid functional's, and we haven't tested it against measurement.", "With spin–orbit coupling a gap in r²SCAN is usually too narrow, so it needn't be nearer the real one than the gap without."], "structure": {"cell": {"a": 8.892, "b": 10.008, "c": 7.137, "beta": 106.9}, "sites": [["Rb", "4e", 0, 0.1019, 0.25], ["Pa", "4e", 0, 0.6752, 0.25], ["B", "8f", 0.205, 0.396, 0.2043], ["O", "8f", 0.0943, 0.325, 0.0648], ["O", "8f", 0.1528, 0.1615, 0.7032], ["O", "8f", 0.1754, 0.4751, 0.7487]], "relaxed_in": "r²SCAN", "starting_structure": "a calculated one from the Alexandria database"}, "values": {"r²SCAN_gap_without_the_coupling_eV": 3.52, "r²SCAN_gap_with_the_coupling_eV": 3.35, "valence_top_at": "Γ", "conduction_bottom_at": "near k = (0.33, 0, 0.42)", "valence_spin_splitting_meV": 0, "valence_spin_splitting_coefficient_α_eV_Å": 0, "conduction_spin_splitting_meV": 0, "conduction_spin_splitting_coefficient_α_eV_Å": 0}, "ground_state": {"method": "r²SCAN", "program": "dft", "energy_above_hull_meV_per_atom": 29, "magnetic_order": "none"}, "notes_on_the_results": {"notes": ["Without the coupling, neither edge is a threefold level that lies clear of the other bands, so no split-off energy is given."]}, "run_times": {"this_property": ["r²SCAN+SOC single point with band energies (20 atoms, 36 k-points, with a search for the band edges over many further k-points): 15 s on 16 vCPUs (AMD EPYC)."]}}